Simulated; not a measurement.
{"formula": "Cu2Au4AlSb", "space_group": "R-3m", "property": "optical response and colour of a metal", "method": {"name": "r²SCAN", "program": "dft", "known_error": "In our tests on 21 metals, its reflectance near 633 nm missed the measured one by 4 percentage points in the median, but by 19 to 28 in copper, TiN and AuAl₂, and in an earlier test by 38 in VN."}, "notes": ["The spectrum is that of independent particles, without local fields or spin–orbit coupling. The free electrons' damping isn't calculated, but taken as 0.1 eV. The transitions between bands are smeared by 0.1 eV, and their lifetimes, which would smooth peaks and dips, are left out.", "A reflectance is a flat surface's at normal incidence, and the colour is that of its mirror reflection in daylight. They and ε are means over polarisations. The film is free-standing and has that mean ε, and the sunlight is AM1.5G. The sphere is far smaller than the wavelength, and a value for a range is a mean over photon energy.", "r²SCAN puts the filled d bands of Cu and Au too high, so any transitions from them begin too low, in a true metal by some tenths of an eV.", "The lowest plasmon is taken as the first energy at which ε₁ rises through zero with an ε₂ under 2, or under 5 if that zero is sharp. The strongest peak of energy loss can lie far higher. Over 8 eV ε₁ often grazes zero, so the plasmon can be many eV wide, and another zero could have counted. Its energy hasn't been tested against measurement."], "structure": {"cell": {"a": 4.37, "c": 24.896}, "sites": [["Cu", "6c", 0, 0, 0.2615], ["Au", "6c", 0, 0, 0.1071], ["Au", "6c", 0, 0, 0.3701], ["Al", "3a", 0, 0, 0], ["Sb", "3b", 0, 0, 0.5]], "relaxed_in": "r²SCAN", "starting_structure": "a calculated one from the Alexandria database"}, "values": {"unscreened_plasma_energy_of_free_electrons_eV": 6.51, "least_unscreened_plasma_energy_over_polarisations_eV": 6.4, "polarisation_of_plasmon_and_onset": "none, as they are those of the mean ε", "lowest_plasmon_eV": 11.82, "interband_onset_eV": null, "reflectance_percent": {"450 nm": 61, "550 nm": 70, "633 nm": 75, "650 nm": 75}, "permittivity_at_633_nm": {"ε1": -18, "ε2": 16}, "interband_ε2": {"0.5 eV": 89, "0.75 eV": 74, "1 eV": 51, "1.25 eV": 32, "1.5 eV": 26, "2 eV": 14, "3 eV": 10, "5 eV": 5.3}, "plasmonic_quality_−ε1/ε2_at_633_nm": 1.2, "colour_CIELAB": {"L*": 87, "a*": 1, "b*": 7, "C*": 7}, "sunlight_absorbed_by_an_opaque_piece_percent": 25, "daylight_through_a_10_nm_film_percent": 28, "width_of_hyperbolic_range_eV": 0.0, "absorption_of_a_small_sphere_in_water_um2_per_um3": {"400 to 700 nm": 17, "700 to 1350 nm": 2.9}, "mean_interband_ε2_from_800_to_2500_nm": 52}, "ground_state": {"method": "r²SCAN", "program": "dft", "energy_above_hull_meV_per_atom": 102, "magnetic_order": "none"}, "notes_on_the_results": {"notes": ["The free electrons' plasma energy is 6.51 eV (6.4 across c and 6.7 along c). With the transitions between bands, the lowest plasmon lies at 11.82 eV, where the mean ε₁ rises through zero and ε₂, with the free electrons' part, is 1.8.", "The mean ε₂ of the transitions between bands is already over 1 at 0.3 eV, the lowest energy that is looked at, so no onset is given. A clear window, in which it stays under 1 just above the plasmon, is looked for only where the plasmon lies under 5 eV.", "At 633 nm, by axis, ε is −13 + 17i across c and −28 + 13i along c. Depending on the polarisation, it reflects 69% across c and 86% along c, a contrast of 17 points.", "The absorption of a small sphere of it in water has no strong, clear peak between 0.5 and 5 eV, but rises to 92 μm² per μm³ by 5 eV. The sphere's plasmon needs ε₁ near −3.5 and a small ε₂."]}, "run_times": {"this_property": ["r²SCAN single point with independent-particle optics (8 atoms, 500 k-points, 110 bands, k·p interpolation between the k-points): 87 s on 4 vCPUs (AMD EPYC)."]}}